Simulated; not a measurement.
{"formula": "Ag2MgGaF7", "space_group": "Imma", "property": "band gap", "method": {"name": "HSE06, without phonons or spin–orbit coupling, but for the values that name the coupling", "program": "dft", "known_error": "In our tests on 80 compounds of Cu or Ag, HSE06 missed the measured gap by 0.35 eV on average, and was usually too narrow."}, "notes": ["HSE06's band edges were sought on its k-mesh, at points where the ground state's bands lie at or near their edges, and where its own levels pointed to a narrower gap. So a place that symmetry doesn't fix is usually taken from those bands, and is only rough.", "Coordinates of k are in the reciprocal axes of the conventional cell."], "values": {"band_gap_eV": 3.8, "gap_type": "indirect", "valence_top_at": "near k = (0.62, 0, 0)", "conduction_bottom_at": "Γ", "least_direct_gap_eV": 3.86, "least_direct_gap_at": "Γ", "band_gap_with_spin_orbit_eV": 3.74}, "structure": {"cell": {"a": 7.252, "b": 10.189, "c": 7.674}, "sites": [["Ag", "4a", 0, 0, 0], ["Ag", "4c", 0.25, 0.25, 0.25], ["Mg", "4d", 0.25, 0.25, 0.75], ["Ga", "4b", 0, 0, 0.5], ["F", "4e", 0, 0.25, 0.8449], ["F", "8h", 0, 0.0917, 0.2831], ["F", "16j", 0.1883, 0.1141, 0.5742]], "relaxed_in": "r²SCAN", "starting_structure": "a calculated one from the Materials Cloud three-dimensional crystals database, as copied in the data set Massive Atomic Diversity"}, "ground_state": {"method": "r²SCAN", "program": "dft", "energy_above_hull_meV_per_atom": 0, "band_gap_eV": 2.21, "magnetic_order": "none"}, "notes_on_the_results": {"notes": ["The gap with spin–orbit coupling is HSE06's, less the 0.06 eV that the coupling takes from the gap in r²SCAN on this structure."]}, "run_times": {"this_property": ["HSE06 single point with band energies (22 atoms, 45 k-points, bands at 1 k-point): 85 s on 16 vCPUs (Intel Xeon).", "r²SCAN+SOC single point with band energies (22 atoms, 45 k-points, with a search for the band edges): 6.2 min on 16 vCPUs (Intel Xeon).", "Together these used 2.0 vCPU-hours.", "Of these, the runs added for a study of the band edges with spin–orbit coupling used 99 vCPU-minutes."]}}